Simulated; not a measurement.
{"formula": "ZnGeP2", "space_group": "I-42d", "property": "how the gap and the moments change with volume and pressure", "method": {"name": "a calculation under pressure, starting from the crystal as relaxed in revPBE+D3", "program": "our DFT code", "run_in": "revPBE+D3", "as_run": ["Our DFT code calculated the response to pressure, in revPBE+D3."], "in_general": "The crystal is held at 2% less and more volume, or 1% if its gap is narrow, with its shape and atoms relaxed, in the ground state's own method and magnetic order. The gap is that method's own, and not a hybrid's. No slope counts where the two sides differ widely, as when another band edge or spin state takes over. Our DFT code or VASP gives each cell's forces, stress, moments and levels. Our DFT code relaxes the atoms, and our own scripts do so for VASP, whose stress they correct for its cutoff. They also choose the cells and take differences."}, "structure": {"cell": {"a": 5.401, "c": 10.64}, "sites": [["Zn", "4a", 0, 0, 0], ["Ge", "4b", 0, 0, 0.5], ["P", "8d", 0.2524, 0.25, 0.125]], "relaxed_in": "revPBE+D3", "starting_structure": "a measured one from the Crystallography Open Database"}, "values": {"gap's_slope_with_the_logarithm_of_the_volume_in_eV": 1.55, "gap's_slope_with_pressure_in_meV_per_GPa": -18.1, "least_direct_gap's_slope_with_the_logarithm_of_the_volume_in_eV": 2.34, "growth_of_the_moments_for_1%_more_volume_in_%": null, "bulk_modulus_under_hydrostatic_pressure_in_GPa": 86}, "notes_on_the_results": {"notes": ["Our DFT code calculated the response to pressure, in revPBE+D3.", "Under pressure: with 2% less and more volume (steps of 0.02 in ln V), and the shape and atoms relaxed, the pressure changes by +1.80 and −1.64 GPa, which is a bulk modulus of 85.9 GPa. Each 1% of volume changes a by 0.34% and c by 0.32%.", "The revPBE+D3 gap changes by −32 meV when squeezed and by +30 meV when stretched, so dE/d ln V is 1.55 eV and dE/dP is −18.1 meV per GPa.", "The least direct gap changes by −48 meV when squeezed and by +46 meV when stretched, so its dE/d ln V is 2.34 eV and its dE/dP is −27.3 meV per GPa."]}, "run_times": {"this_calculation": ["Our DFT code, revPBE+D3 relaxation in a fixed cell, 5 runs (8 atoms, 245 k-points): from 6 s (1 step) to 36 s (3 steps) on 4 vCPUs (Intel Xeon), summing to 78 s.", "Our DFT code, revPBE+D3 single point with band energies, 3 runs (8 atoms, 75 k-points, bands at 42 k-points): 7 to 22 s each on 4 vCPUs (Intel Xeon), summing to 36 s.", "Together these used 7.6 vCPU-minutes."]}}